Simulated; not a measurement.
{"formula": "Zn3PAt3", "space_group": "Pm", "property": "orbital make-up of the electronic states", "method": {"name": "r²SCAN+rVV10, with Löwdin's projections of the states", "program": "our DFT code", "known_error": "In our tests on 61 crystals, our DFT code and VASP agreed within 0.05 eV on a centre and 1 point on a share nine times in ten, but another choice of orbitals often changes a share by 10 to 60% of itself, and typically moves a centre by 0.1 eV, or by 0.3 for an early metal's d and 0.7 for a metal's p."}, "notes": ["Our DFT code projects the states on free atoms' orbitals, made orthogonal by Löwdin's method, and our own script averages over energy, so counts and shares are approximate.", "A shell's centre is the mean energy of the middle 80% of its filled states, over all its element's atoms, and its marks are the means around their 10% and 90% points. Its count includes its share of the bonds, so a formally empty shell has one too.", "In our tests against measurement (in arXiv:1505.05245 and arXiv:2007.11150), r²SCAN put the d states of Zn and Cd 1.6 to 3.2 eV too high.", "Energies are from the valence-band top, and states are counted down to −17 eV. A shell may have gaps between its marks, so its centre is a mean and needn't be a level. Weight in a distant band can pull a mark far out, and the centre too.", "The shares of the highest filled and the lowest empty state are means over any states that are degenerate with them. Those within 0.3 eV can differ, since a flatter band nearby can outweigh that state.", "These states are calculated without spin–orbit coupling, which would split At 6p.", "The remaining notes are on the crystal's structure and ground state.", "Nearly all the compounds of At from which the hull is built are copies of like elements' compounds, so a missing competing phase is likelier than usual.", "Spin–orbit coupling, left out unless a result names it, is strong in At. In our r²SCAN tests it raised four astatides' formation energies by 0.2 eV per At atom, lowered KAtF₄'s by as much, and narrowed the astatides' gaps by up to 0.9 eV.", "The gap in r²SCAN+rVV10 is typically 20 to 30% too narrow, by our tests.", "With spin–orbit coupling a gap in r²SCAN+rVV10 is usually too narrow, so it needn't be nearer the real one than the gap without."], "caution": "Some of these results are doubtful; see the notes after them.", "values": {"filled_shells": {"Zn 3d": {"electrons_per_atom": 10.0, "centre_eV": -6.71, "lower_mark_eV": -6.9, "upper_mark_eV": -6.5}, "P 3p": {"electrons_per_atom": 4.6, "centre_eV": -2.16, "lower_mark_eV": -5.5, "upper_mark_eV": -0.7}, "At 6p": {"electrons_per_atom": 5.5, "centre_eV": -2.25, "lower_mark_eV": -4.5, "upper_mark_eV": -0.8}}, "shares_within_0.3_eV_of_the_valence_band_top_percent": {"At 6p": 82, "P 3p": 14, "Zn 3d": 2, "the rest": 2}, "shares_within_0.3_eV_of_the_conduction_band_bottom_percent": {"At 6p": 13, "P 3p": 3, "Zn 3d": 1, "the rest": 83}, "shares_of_the_highest_filled_state_percent": {"At 6p": 87, "P 3p": 10, "Zn 3d": 2, "the rest": 1}, "shares_of_the_lowest_empty_state_percent": {"At 6p": 10, "Zn 3d": 1, "the rest": 89}}, "structure": {"cell": {"a": 7.001, "b": 4.17, "c": 7.437, "beta": 90.14}, "sites": [["Zn", "1a", 0, 0, 0], ["Zn", "1a", 0.4478, 0, 0.7413], ["Zn", "1b", 0.0283, 0.5, 0.6092], ["P", "1a", 0.1205, 0, 0.7136], ["At", "1a", 0.62, 0, 0.0656], ["At", "1b", 0.1342, 0.5, 0.221], ["At", "1b", 0.6224, 0.5, 0.547]], "relaxed_in": "r²SCAN+rVV10", "starting_structure": "a guess, made by putting other elements into another crystal's structure, with its cell estimated from like compounds, by learned potentials and a fit to DFT's volumes"}, "ground_state": {"method": "r²SCAN+rVV10", "program": "our DFT code", "energy_above_hull_meV_per_atom": 4, "magnetic_order": "none"}, "notes_on_the_results": {"notes": ["At the conduction-band bottom the band is so light that few k-points lie near it, so the shares within 0.3 eV of it may be off by 10 points.", "The rest of the states lies in shells that aren't named, such as most elements' outer s, or in no orbital, as between the atoms. At the conduction-band bottom it is so large that the named shells are a poor description. Most metals' empty p shells aren't projected on, so their neighbours' counts and shares take in part of that weight."]}, "run_times": {"this_property": ["Our DFT code, r²SCAN+rVV10 single point with density of states (7 atoms, 96 k-points, 832-point k-mesh for the density of states): 58 s on 16 vCPUs (Intel Xeon)."]}}